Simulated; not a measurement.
{"formula": "Sr2Au3Sn", "space_group": "Pmm2", "property": "optical response and colour of a metal", "method": {"name": "r²SCAN", "program": "dft", "known_error": "In our tests on 21 metals, its reflectance near 633 nm missed the measured one by 4 percentage points in the median, but by 19 to 28 in copper, TiN and AuAl₂, and in an earlier test by 38 in VN."}, "notes": ["The spectrum is that of independent particles, without local fields or spin–orbit coupling. The free electrons' damping isn't calculated, but taken as 0.1 eV. The transitions between bands are smeared by 0.1 eV, and their lifetimes, which would smooth peaks and dips, are left out.", "r²SCAN puts the filled d bands of Au too high, so any transitions from them begin too low, in a true metal by some tenths of an eV.", "The lowest plasmon is taken as the first energy at which ε₁ rises through zero with an ε₂ under 2, or under 5 if that zero is sharp. The strongest peak of energy loss can lie far higher. Over 8 eV ε₁ often grazes zero, so the plasmon can be many eV wide, and another zero could have counted. Its energy hasn't been tested against measurement."], "values": {"unscreened_plasma_energy_of_free_electrons_eV": 4.25, "least_unscreened_plasma_energy_over_polarisations_eV": 3.9, "polarisation_of_plasmon_and_onset": "along a", "lowest_plasmon_eV": 11.15, "interband_onset_eV": null, "reflectance_percent": {"450 nm": 46, "550 nm": 43, "633 nm": 50, "650 nm": 51}, "permittivity_at_633_nm": {"ε1": -1.1, "ε2": 11}, "dip_in_reflectance": {"wavelength_nm": 520, "reflectance_percent": 42}, "interband_ε2": {"0.5 eV": 22, "0.75 eV": 23, "1 eV": 27, "1.25 eV": 25, "1.5 eV": 18, "2 eV": 11, "3 eV": 5.7, "5 eV": 5.9}, "plasmonic_quality_−ε1/ε2_at_633_nm": 0.1, "colour_CIELAB": {"L*": 73, "a*": 6, "b*": 0, "C*": 6}, "sunlight_absorbed_by_an_opaque_piece_percent": 42, "daylight_through_a_10_nm_film_percent": 47, "width_of_hyperbolic_range_eV": 0.0, "absorption_of_a_small_sphere_in_water_um2_per_um3": {"400 to 700 nm": 23, "700 to 1350 nm": 10}, "mean_interband_ε2_from_800_to_2500_nm": 23}, "structure": {"cell": {"a": 3.938, "b": 4.837, "c": 8.277}, "sites": [["Sr", "1a", 0, 0, 0], ["Sr", "1b", 0, 0.5, 0.4596], ["Au", "1c", 0.5, 0, 0.3173], ["Au", "1c", 0.5, 0, 0.657], ["Au", "1d", 0.5, 0.5, 0.1394], ["Sn", "1d", 0.5, 0.5, 0.8035]], "relaxed_in": "r²SCAN", "starting_structure": "a calculated one from the Alexandria database"}, "ground_state": {"method": "r²SCAN", "program": "dft", "energy_above_hull_meV_per_atom": 36, "magnetic_order": "none"}, "notes_on_the_results": {"notes": ["A reflectance is a flat surface's at normal incidence, and the colour is that of its mirror reflection in daylight. They and ε are means over polarisations. The film is free-standing, and the sunlight is AM1.5G. The sphere is far smaller than the wavelength, and a value for a range is a mean over photon energy. The dip is the lowest clear local minimum from 390 to 750 nm, and its place is only rough.", "The crystal is so anisotropic that the film is calculated from the whole tensor of ε, and not from its mean. The film's value is the daylight that passes through flat grains which are much wider than the wavelength, averaged over all their orientations, for unpolarised light that falls face on. A single crystal 10 nm thick would pass 30 to 58%, depending on its orientation. A film whose grains are far smaller than its thickness would pass 40%, by Bruggeman's effective medium. We haven't tested either model of the grains against a measured film, and grains of a size between them can give a value outside both.", "The free electrons' plasma energy is 4.25 eV (4.6 along a, 3.9 along b and 4.2 along c). The plasmon is given for light polarised along a, where the crystal conducts best. That polarisation's ε₁ first rises through zero at 2.09 eV, but with an ε₂ of 3.0 that is too damped to count as a plasmon. With such a loss a zero counts only if its width is under a fifth of its energy, and this one's width is 0.93 eV. The lowest zero that is sharp, or has little loss, is the plasmon at 11.15 eV.", "Up to 8 eV, the mean ε₂ of the transitions between bands has local peaks of 29 at 1.1 eV and 6.5 at 4.5 eV. For light polarised along a, the ε₂ of the transitions between bands is already over 1 at 0.3 eV, the lowest energy that is looked at, so no onset is given. A clear window, in which it stays under 1 just above the plasmon, is looked for only where the plasmon lies under 5 eV.", "At 633 nm, by axis, ε is −0.78 + 3.4i along a, 7.2 + 21i along b and −9.6 + 8.5i along c. Depending on the polarisation, it reflects 32% along a, 50% along b and 69% along c, a contrast of 37 points.", "Between 0.5 and 5 eV, a small sphere of it in water absorbs with its most prominent peak at 3.60 eV, where its cross-section for each volume is 59 μm² per μm³ and ε is −3.0 + 4.1i for the polarisation that absorbs most. The sphere's plasmon needs ε₁ near −3.5 and a small ε₂.", "From 1.68 eV to 4.46 eV, ε₁ is negative for one polarisation and positive for another, and that is the widest of several such stretches. But to count as hyperbolic it has to be larger in size than ε₂ in both, and no such range is 0.05 eV wide. Within that stretch it comes nearest at 3.16 eV, where ε is 7.3 + 5.8i along a, −5.9 + 7.0i along b and −2.2 + 4.3i along c."]}, "run_times": {"this_property": ["r²SCAN single point with independent-particle optics (6 atoms, 392 k-points, 54 empty bands, k·p interpolation between the k-points): 41 min on 4 vCPUs (AMD EPYC)."]}}